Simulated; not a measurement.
{"formula": "Li8ReO6", "space_group": "R-3", "property": "magnetic ground state among collinear orders", "method": {"name": "r²SCAN", "program": "dft", "known_error": "On insulators without a U in our tests, it told rightly whether a magnet has a net moment or is an antiferromagnet in 124 of 135, missed measured ordered moments by 0.4 μB on average, and gave an order to 9 of 22 that really have none. Its competing phases and elements may have used any of our builds. Put on one zero, their energies agreed within 0.13 meV per atom in nine of ten, but about one magnetic run in fifty ended in another state."}, "notes": ["The moments are spins alone, and a site's is that within a sphere whose radius is about 0.4 of its atom's shortest bond. That holds only a third to three quarters of a 4d or 5d ion's spin.", "The values with spin–orbit coupling rest on a further run, with no atom moved and the spins started along c. All the others leave it out.", "With spin–orbit coupling a gap in r²SCAN is usually too narrow, so it needn't be nearer the real one than the gap without.", "The magnetic orders were compared without spin–orbit coupling, which is strong on Re, and can change which is lowest."], "caution": "Some of these results are doubtful; see the notes after them.", "structure": {"cell": {"a": 5.388, "c": 15.111}, "sites": [["Li", "6c", 0, 0, 0.3421], ["Li", "18f", 0.0167, 0.3706, 0.8808], ["Re", "3a", 0, 0, 0], ["O", "18f", 0.0106, 0.315, 0.0803]], "relaxed_in": "r²SCAN", "starting_structure": "a calculated one from the Open Quantum Materials Database"}, "values": {"magnetic_order": "antiferromagnetic", "kind_of_order_is_decided_in_this_method": true, "net_moment_μB_per_formula_unit": 0.0, "site_moments_μB": {"Re": [1.5, -1.5], "O": [0.07, -0.07]}, "with_spin_orbit": {"sizes_of_spin_moments_μB": {"Re": 1.47}}, "without_it_on_the_same_k_points": {"sizes_of_spin_moments_μB": {"Re": 1.5}}, "list_of_orders": [{"order": "the ground state's order (spins opposed in 2/3 of the Re–Re pairs at 5.39 Å and 2/3 at 5.92 Å)", "energy_meV_per_magnetic_atom": -6.0}, {"order": "spins opposed in 2/3 of the Re–Re pairs at 5.39 Å and 1/3 at 5.92 Å", "energy_meV_per_magnetic_atom": -5.0}, {"order": "spins opposed in none of the Re–Re pairs at 5.39 Å and all at 5.92 Å", "energy_meV_per_magnetic_atom": -3.4}, {"order": "parallel spins", "energy_meV_per_magnetic_atom": 0}]}, "ground_state": {"method": "r²SCAN", "program": "dft", "energy_above_hull_meV_per_atom": 50}, "notes_on_the_results": {"notes": ["By their coarse meshes of k-points, the list's energies can be several meV off.", "Spins are opposed in 2/3 of the Re–Re pairs at 5.39 Å and in 2/3 at 5.92 Å. The spins form alternating (012) layers, 4.0 Å apart.", "This is the lowest state found from five collinear starts. The list's distances and energies, per Re, are from rougher runs with fewer k-points, on the structure relaxed from parallel spins. With the full k-points, and relaxed only where that promised a gain, this state lies 6.0 meV per Re below parallel spins. Relaxing this order promised next to no gain, so its structure is the one to which the parallel start relaxed. The list leaves out the state without moments, which lies at +1469.", "Without a U, the gap in r²SCAN of a compound with moments on an open d shell can be several times too narrow."]}}